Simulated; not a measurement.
{"formula": "NiPdTe4", "space_group": "P2/m", "property": "Bader charges", "method": {"name": "r²SCAN+rVV10, with Bader's analysis of the density", "program": "our DFT code", "known_error": "In our tests on over 100 crystals, our DFT code's and VASP's mean charges of an element differed by 0.01 e in the median, and by about 0.3 e at most, in perchlorates, where our DFT code's match a calculation with all the electrons."}, "notes": ["A Bader charge is not an oxidation state: in a salt it's usually smaller, and in an alloy it also counts how the atoms share the space.", "Our own script averages the atoms' charges, and gives any maximum of the density on a bond between two like atoms of a non-metal or metalloid to those atoms.", "Electrons between the atoms, as in an electride, count as an atom's unless the density has a maximum there.", "The values leave out spin–orbit coupling."], "values": {"mean_charges_e": {"Ni": 0.09, "Pd": -0.18, "Te": 0.02}, "mean_basin_volumes_Å3": {"Ni": 12.7, "Pd": 18.2, "Te": 27.6}}, "structure": {"cell": {"a": 5.211, "b": 3.947, "c": 6.87, "beta": 89.66}, "sites": [["Ni", "1a", 0, 0, 0], ["Pd", "1f", 0, 0.5, 0.5], ["Te", "2m", 0.2599, 0, 0.3183], ["Te", "2n", 0.2521, 0.5, 0.8427]], "relaxed_in": "r²SCAN+rVV10", "starting_structure": "a calculated one from the Alexandria database"}, "ground_state": {"method": "r²SCAN+rVV10", "program": "our DFT code", "energy_above_hull_meV_per_atom": 6, "magnetic_order": "none"}, "run_times": {"this_property": ["Our DFT code, r²SCAN+rVV10 single point with Bader charges (6 atoms, 630 k-points): 15 s on 16 vCPUs (AMD EPYC)."]}}